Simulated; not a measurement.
{"formula": "Ba2ZnSnS5", "space_group": "Cmc2_1", "property": "lattice thermal conductivity", "of": {"temperature_K": 300}, "method": {"name": "the phonons' Boltzmann equation with three-phonon, four-phonon and isotope scattering, and wave-like tunnelling between branches, on forces from r²SCAN+rVV10", "program": "The DFT code, phono3py 4.13 and FourPhonon 1.3, with our own scripts for the force constants", "known_error": "In our test of r²SCAN near 300 K on 44 crystals that are bonded in three dimensions, it lay typically 13% above single crystals' measured values and 50% above polycrystals', and one in ten was off by a factor of 2."}, "notes": ["The crystal is taken as perfectly ordered, and any mixing of its elements on one kind of site, as in a solid solution, would usually lower the conductivity, and greatly if their masses differ widely.", "The conductivity is a mean over directions, for the perfect lattice as it is at 0 K, whether or not that survives to this temperature.", "The force constants were fitted to the forces in 78 randomly displaced supercells, with Born charges found by perturbation theory with r²SCAN.", "The strongest bonds set the cubic forces' share, which says little of a loosely held atom.", "The carriers' medians are weighted by the heat that each mode carries, and that of the free path needn't be the product of the other two. These medians follow whichever modes still carry the heat, so more scattering can raise them.", "The carriers' speed along a direction is only its part that way, and the figures that name no direction are of the mean.", "Branches are counted from the lowest at each wavevector.", "The phonons' mesh has 390 wavevectors, and a listed mode's share of the heat is that of all its equivalent wavevectors together. The modes nearest Γ also stand for the longer waves that the mesh misses, so their shares, and those of the lowest frequencies, depend on the mesh.", "Tunnelling between branches is in the conductivity, and is left out of the shares of the heat and of the medians.", "An element's sites are numbered in the order in which the structure lists them.", "Wavevectors q are in the reciprocal axes of the conventional cell. After ≡ comes the shortest equivalent one.", "The values leave out spin–orbit coupling."], "caution": "The crystal's structure or ground state is in some doubt; see the notes after the results.", "structure": {"cell": {"a": 4.01, "b": 18.021, "c": 12.552}, "sites": [["Ba", "4a", 0, 0.1121, 0], ["Ba", "4a", 0, 0.1271, 0.3843], ["Zn", "4a", 0, 0.4369, 0.2547], ["Sn", "4a", 0, 0.2123, 0.6725], ["S", "4a", 0, 0.07, 0.6557], ["S", "4a", 0, 0.2846, 0.0367], ["S", "4a", 0, 0.305, 0.3137], ["S", "4a", 0, 0.3488, 0.6899], ["S", "4a", 0, 0.5003, 0.4094]], "relaxed_in": "r²SCAN+rVV10", "starting_structure": "a calculated one from the Alexandria database"}, "values": {"conductivity_W_per_m_K": 1.5, "conductivity_by_axis_W_per_m_K": {"a": 2.3, "b": 0.95, "c": 1.3}, "isotopically_pure_conductivity_W_per_m_K": 1.5, "conductivity_in_100_nm_grains_W_per_m_K": 1.1, "conductivity_by_axis_within_one_100_nm_grain_W_per_m_K": {"a": 1.9, "b": 0.61, "c": 0.86}, "frequency_below_which_heat_is_carried_in_100_nm_grains_cm-1": {"50%": 43, "90%": 108}, "percent_of_heat_by_the_lowest_three_branches_in_100_nm_grains": 53, "lattice_thermal_diffusivity_mm2_per_s": 1.0, "isochoric_heat_capacity_MJ_per_m3_K": 1.53, "heat_carriers": {"median_free_path_nm": 32, "median_speed_km_per_s": 2.0, "median_lifetime_ps": 12, "percent_of_heat_capacity_that_carries_half_the_heat": 0.55}, "heat_carriers_along_the_best_direction": {"median_speed_km_per_s": 1.5, "median_lifetime_ps": 8.3, "percent_of_heat_capacity_that_carries_half_the_heat": 0.9}, "heat_carriers_along_the_worst_direction": {"median_speed_km_per_s": 1.8, "median_lifetime_ps": 27, "percent_of_heat_capacity_that_carries_half_the_heat": 0.08}, "frequency_below_which_heat_is_carried_cm-1": {"50%": 33, "90%": 93}, "percent_of_heat_by_frequency_cm-1": {"0 to 20": 25, "20 to 40": 36, "40 to 60": 16, "60 to 80": 11, "80 to 100": 5, "100 to 120": 2, "120 to 140": 2, "over 140": 4}, "percent_of_heat_by_branch": {"1": 24, "2": 20, "3": 22, "4": 6, "5": 5, "6": 2, "7 to 54": 21}, "modes_that_carry_the_most_heat": [{"branch": 1, "at": "q = (0, 0, 1/5)", "equivalent_wavevectors": 2, "frequency_cm-1": 11, "speed_km_per_s": 2.0, "lifetime_ps": 160, "percent_of_heat": 3.7}, {"branch": 3, "at": "q = (0, 0, 1/5)", "equivalent_wavevectors": 2, "frequency_cm-1": 20, "speed_km_per_s": 3.7, "lifetime_ps": 44, "percent_of_heat": 3.3}, {"branch": 1, "at": "q = (1/13, 0, 0)", "equivalent_wavevectors": 2, "frequency_cm-1": 16, "speed_km_per_s": 2.6, "lifetime_ps": 66, "percent_of_heat": 3.1}, {"branch": 3, "at": "q = (0, 1/3, 0)", "equivalent_wavevectors": 2, "frequency_cm-1": 21, "speed_km_per_s": 3.2, "lifetime_ps": 40, "percent_of_heat": 2.8}, {"branch": 2, "at": "q = (1/13, 1/3, 1/5)", "equivalent_wavevectors": 8, "frequency_cm-1": 24, "speed_km_per_s": 2.1, "lifetime_ps": 32, "percent_of_heat": 2.8}, {"branch": 3, "at": "q = (0, 1/3, 1/5)", "equivalent_wavevectors": 4, "frequency_cm-1": 30, "speed_km_per_s": 3.1, "lifetime_ps": 26, "percent_of_heat": 2.8}, {"branch": 1, "at": "q = (0, 1/3, 0)", "equivalent_wavevectors": 2, "frequency_cm-1": 13, "speed_km_per_s": 1.8, "lifetime_ps": 120, "percent_of_heat": 2.6}, {"branch": 2, "at": "q = (1/13, 0, 1/5)", "equivalent_wavevectors": 4, "frequency_cm-1": 19, "speed_km_per_s": 2.3, "lifetime_ps": 39, "percent_of_heat": 2.4}], "heat_capacity_weighted_anharmonic_linewidth_percent_of_frequency": 3.4, "cubic_forces_at_classical_thermal_displacements_percent_of_harmonic": 20, "four_phonon_percent_of_heat_carrying_phonons_scattering": 8, "tunnelling_percent_of_conductivity": 11}, "ground_state": {"method": "r²SCAN+rVV10", "program": "dft", "energy_above_hull_meV_per_atom": 49, "magnetic_order": "none"}, "notes_on_the_results": {"notes": ["The conductivity would be 9% higher without four-phonon scattering, and 2% lower in the relaxation-time approximation.", "Our own correction for the longest sound waves, which phono3py's mesh samples poorly, gives 14% of the conductivity.", "The grains' walls are taken to scatter every phonon. The conductivity in grains includes 0.17 W/(m K) of tunnelling, which was calculated again with the walls' scattering added to the modes' widths. The values by axis within one grain include tunnelling.", "Tunnelling isn't calculated again for the mean values without four-phonon scattering and with one isotope of each element, but is held at 0.17 W/(m K).", "By the fitted force constants, the lowest optical mode at Γ is 44 cm⁻¹, with 68% of its kinetic energy on Ba (52% on Ba1 and 16% on Ba2) and 20% on S; and the lowest mode of the waves that double the cell, at the zone-boundary point q = (1, 0, 0) ≡ (0, 1, 0), is 23 cm⁻¹, moving the atoms mostly along c, with 62% of its kinetic energy on Ba (32% on Ba2 and 30% on Ba1), 18% on Sn and 18% on S. Under 40 cm⁻¹ the fit can be off by tens of cm⁻¹, and can hide a weak instability. A mode can be low because its atoms are heavy, so these shares needn't show which atom is held most loosely.", "A separate calculation of its harmonic spectrum, by frozen waves, found no imaginary mode at its own wavevectors.", "The remaining notes are on the crystal's structure and ground state.", "At its size, the gap in r²SCAN+rVV10 is typically 20 to 40% too narrow, by our tests, and can be under half the real one."]}, "run_times": {"this_property": ["Drawing of randomly displaced supercells: 1 s on 4 vCPUs (Intel Xeon).", "r²SCAN+rVV10 single point, 82 runs: from 11 s (54 atoms, 2×2×2 k-mesh) to 89 s (90 atoms, 12 k-points) on 16 vCPUs, summing to 40 min.", "r²SCAN DFPT permittivity and Born charges with their ground state (18 atoms, 81 k-points, further k-points of its own for the field's response): 2.8 min on 16 vCPUs (Intel Xeon).", "phono3py and FourPhonon, phonon Boltzmann transport with three-phonon scattering and randomly sampled four-phonon processes, after a fit of force constants to given forces (18 atoms, 390 three-phonon q-points): 4.1 min on 16 vCPUs (AMD EPYC).", "Together these used 13 vCPU-hours."]}}